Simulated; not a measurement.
{"formula": "Cu2HgSnTe4", "space_group": "I-42m", "property": "point defect", "of": {"defect": "Hg on Cu's site"}, "method": {"name": "HSE06 supercell at one k-point, with the atoms held where r²SCAN+rVV10 left them after a search in PBEsol, and corrected for its size", "program": "VASP 6.6.1, with our DFT code for the band gap and the permittivities, and pydefect 0.10.1 for the correction", "known_error": "This sort of defect wasn't checked systematically, but donors' levels deeper than 0.1 eV were 0.3 eV from measured ones on average, and anion vacancies' 0.5 eV; those tests had no host whose gap r²SCAN closes."}, "notes": ["A shallow level's depth isn't the hybrid's own, since the model takes its mass and permittivity from the study in r²SCAN.", "The remaining notes are on the crystal's structure and ground state.", "r²SCAN+rVV10 puts Cu's and Ag's filled d levels too high, so such a compound's gap is typically 0.6 to 1.1 eV too narrow, and can close."], "caution": "Some of these results are doubtful; see the notes after them.", "structure": {"cell": {"a": 6.22, "c": 12.295}, "sites": [["Cu", "4d", 0, 0.5, 0.25], ["Hg", "2a", 0, 0, 0], ["Sn", "2b", 0, 0, 0.5], ["Te", "8i", 0.2476, 0.2476, 0.3574]], "relaxed_in": "r²SCAN+rVV10", "starting_structure": "a calculated one from the Materials Project"}, "values": {"host_band_gap_eV": 0.39, "stable_charges": [1, 0], "further_charges_may_be_stable": true, "transition_levels": [{"charges": "+1/0", "above_valence_band_eV": 0.39, "below_conduction_band_eV": 0.0, "kind": "shallow donor"}]}, "ground_state": {"method": "r²SCAN+rVV10", "program": "our DFT code", "energy_above_hull_meV_per_atom": 2, "magnetic_order": "none"}, "notes_on_the_results": {"notes": ["Charges from +1 to −1 were calculated, in a supercell of 48 atoms whose images lie 11.6 Å apart. There, at one mean-value k-point, away from Γ, VASP relaxed seven defect structures with PBEsol, and then, with r²SCAN+rVV10, the best at each charge that the defect held. A relaxation stops, often at its first step in the second functional, once it is predicted to gain under 4 meV more in the first or 8 meV in the second, and that gain is counted. One that runs out of steps may have up to 50 meV left. The size correction (after Kumagai and Oba) uses a static permittivity of 13.0 to 14.7 by axis, from our DFT code's perturbation theory with r²SCAN. That functional gives this crystal next to no gap, so the permittivity is a rough one, from a coarse k-mesh that avoids the points of high symmetry, and with the response to a field in HSE06.", "VASP then ran HSE06 on two of the defect's structures and on the perfect cell, with the atoms held. Those are the states that were stable in r²SCAN or might become so, and the hybrid hasn't tested any other charge. The valence-band top is the perfect cell's highest level, moved by r²SCAN's step from its k-point to the true top, and the gap of 0.4 eV is HSE06's by our DFT code. Spin–orbit coupling is left out, and may narrow that gap by up to a few tenths of an eV.", "As the Fermi level rises through the gap, the defect's charge goes from +1 to 0. (+1/0) is shallow: no deeper state of its electron was found, and a hydrogen-like model with a calculated band mass of 0.15 free-electron masses binds it by under 0.01 eV. No negative state was found to be stable in the gap.", "Counting from the valence-band top, the study from r²SCAN+rVV10's energies, in the same gap, has (+1/0) shallow, under 0.01 eV from the conduction-band bottom by a hydrogen-like model.", "At a charge of +1, it has 4 Te at 2.82 Å, where Cu had 4 Te at 2.57 Å.", "In HSE06 some of the charge is in a band at a charge of 0, so that state is left out.", "At a charge of −1 the extra electrons spread widely from each of the search's usual starting structures that settled in PBEsol, whose conduction band lies too low. So three distorted starting structures were relaxed again at a k-point where that band lies 0.13 eV higher. The lowest structure that kept those electrons localised gave no such state back at the usual k-point, with its atoms held. A DX centre isn't ruled out.", "These further numbers aren't settled. A state at a charge of 0 isn't counted, since some of the charge is in a band. If it is counted, then by HSE06's own states, at +1 and 0, (+1/0) lies 0.67 eV inside the conduction band. The energy of so spread an electron depends on the cell. At its one k-point, the perfect crystal's lowest empty level lies 0.85 eV above the conduction-band bottom, and the electron gains up to 0.09 eV by exchange with itself.", "With so narrow a gap in r²SCAN the bands are far from parabolic, so the band mass is rough, and so is a shallow level's depth. Only the nearest neighbours are listed, so longer bonds may be left out.", "In r²SCAN+rVV10 the crystal's bands meet or nearly do, so its step to the valence-band top is rough."]}, "run_times": {"this_property": ["Our DFT code, r²SCAN single point, 2 runs (8 atoms): 10 s (36 k-points) and 32 s (392 k-points) on 4 vCPUs (Intel Xeon).", "Our DFT code, r²SCAN single point with band energies, 2 runs (8 atoms, 200 k-points): 13 s (bands at 100 k-points) and 20 s (bands at 301 k-points) on 16 vCPUs (AMD EPYC).", "Our DFT code, r²SCAN single point with band energies, 2 runs (8 atoms): 13 s (75 k-points, bands at 4 k-points) and 23 s (200 k-points, bands at 7 k-points) on 4 vCPUs (Intel Xeon).", "Our DFT code, HSE06 single point with band energies, 2 runs (8 atoms, 75 k-points): 35 s (bands at 1 k-point) and 80 s (bands at 3 k-points) on 16 vCPUs (AMD EPYC).", "Our DFT code, HSE06 single point (8 atoms, 75 k-points): 46 s on 16 vCPUs (AMD EPYC).", "Our DFT code, r²SCAN DFPT permittivity and Born charges with their ground state, stopped by an error (8 atoms, 32 k-points): 17 s on 16 vCPUs (AMD EPYC).", "Our DFT code, HSE06 DFPT permittivity and Born charges with their ground state (8 atoms, 32 k-points): 32 min on 16 vCPUs (AMD EPYC).", "Our DFT code, r²SCAN DFPT Γ-point phonons with their ground state (8 atoms, 32 k-points): 43 min on 4 vCPUs (Intel Xeon).", "pydefect, finite-size charge corrections, 8 runs: 2 to 4 s each on 4 vCPUs (AMD EPYC), summing to 22 s.", "Its runs, timed or not, include those on the perfect crystal, and the semilocal search for the defect's structures."]}}